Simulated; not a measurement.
{"formula": "TiWRh6", "space_group": "P4/mmm", "property": "electric field gradients and quadrupole couplings", "method": {"name": "r²SCAN", "program": "dft", "known_error": "In our tests on 74 crystals, 83 quadrupole couplings of various elements lay typically 10% from the measured ones, and within 25% four times in five, though small ones can be far off."}, "notes": ["The gradients are for atoms at rest. Vzz is the tensor's principal value of largest size. A coupling is the size of eQVzz/h, for the isotope's tabulated quadrupole moment Q (Stone, IAEA, INDC(NDS)-0833, 2021). A site's number counts its element's sites in the structure's order.", "Spin–orbit coupling is left out, which can move the gradients at and beside W. In our tests it moved some heavy elements' by next to nothing, and Bi's in Bi₂Se₃ by over half.", "We haven't compared a gradient at W with measurement, so the known error doesn't cover it."], "caution": "Some of these results are doubtful; see the notes after them.", "values": {"sites": {"Ti": {"Vzz_1e21_V_per_m2": -0.23, "asymmetry": 0.0, "Vzz_axis": "along c", "isotope": "49Ti", "quadrupole_coupling_size_MHz": 1.38, "highest_NQR_line_MHz": 0.296}, "W": {"Vzz_1e21_V_per_m2": 1.26, "asymmetry": 0.0}, "Rh1": {"Vzz_1e21_V_per_m2": -2.66, "asymmetry": 0.33}, "Rh2": {"Vzz_1e21_V_per_m2": -2.89, "asymmetry": 0.05}}}, "structure": {"cell": {"a": 5.406, "c": 3.83}, "sites": [["Ti", "1a", 0, 0, 0], ["W", "1c", 0.5, 0.5, 0], ["Rh", "2f", 0, 0.5, 0], ["Rh", "4k", 0.2521, 0.2521, 0.5]], "relaxed_in": "r²SCAN", "starting_structure": "a calculated one from the Alexandria database"}, "ground_state": {"method": "r²SCAN", "program": "dft", "energy_above_hull_meV_per_atom": 0, "magnetic_order": "none"}, "notes_on_the_results": {"notes": ["At W, Rh1 and Rh2, a coarser mesh of k-points may change the gradient by up to a quarter, or by 0.04 × 10²¹ V/m² where it is small."]}, "run_times": {"this_property": ["r²SCAN single point with electric field gradients (8 atoms, 3,388 k-points): 13 s on 16 vCPUs (AMD EPYC).", "r²SCAN single point with electric field gradients (8 atoms, 1,584 k-points): 28 s on 4 vCPUs (AMD EPYC).", "Together these used 5.3 vCPU-minutes."]}}